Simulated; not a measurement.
{"formula": "LaRhIrO6", "space_group": "P-31c", "property": "effective masses", "method": {"name": "r²SCAN without spin–orbit coupling or phonons, as the bare bands' conductivity masses, averaged over each edge's carriers at 300 K", "program": "The DFT code and BoltzTraP2 26.3.1", "known_error": "We have no test on magnets or on bands as narrow as its electrons' and holes', whose masses depend strongly on the functional, and whose real carriers often hop as small polarons."}, "notes": ["A carrier's mass is the harmonic mean over directions.", "The distance to the next band is the least at one k-point, among the states within 0.1 eV of the edge.", "Spin–orbit coupling on its heavy atoms can change the masses markedly.", "The moments are held in their order, which a real crystal may have lost at 300 K. Another order, even of nearly the same energy, can halve or double a heavy mass.", "Values are capped at 50 mₑ. A heavier mass is only rough, and the interpolation's noise can make it far too light.", "Coordinates of k are in the reciprocal axes of the conventional cell.", "The remaining notes are on the crystal's structure and ground state.", "The magnetic orders were compared without spin–orbit coupling, which is strong on Rh and Ir, and can change which is lowest.", "r²SCAN can choose the wrong magnetic order, or give one to a crystal that really has none."], "caution": "Some of these results are doubtful; see the notes after them.", "structure": {"cell": {"a": 5.223, "c": 10.284}, "sites": [["La", "2b", 0, 0, 0], ["Rh", "2c", "1/3", "2/3", 0.25], ["Ir", "2d", "2/3", "1/3", 0.25], ["O", "12i", 0.007, 0.3706, 0.6461]], "relaxed_in": "r²SCAN", "starting_structure": "a calculated one from the Alexandria database"}, "values": {"electron_mass_mₑ": 8.2, "electron_masses_by_direction_mₑ": {"in the ab plane": 5.6, "along c": "over 50"}, "electron_density_of_states_mass_mₑ": 6.5, "effective_density_of_conduction_states_at_300_K_per_cm3": 4.1e+20, "conduction_bottom_at": "A", "distance_to_the_next_conduction_band_of_its_spin_eV": 0.18, "hole_mass_mₑ": 3.9, "hole_masses_by_direction_mₑ": {"in the ab plane": 3.1, "along c": 9.2}, "hole_density_of_states_mass_mₑ": 6.6, "effective_density_of_valence_states_at_300_K_per_cm3": 4.3e+20, "valence_top_at": "near k = (0.66, −0.33, 0.02)", "distance_to_the_next_valence_band_of_its_spin_eV": 0.02}, "ground_state": {"method": "r²SCAN", "program": "dft", "energy_above_hull_meV_per_atom": 47, "magnetic_order": "antiferromagnetic"}, "notes_on_the_results": {"notes": ["Electrons, whose edge lies at A: 5.63 mₑ in the ab plane and 98 along c, with a harmonic mean of 8.21. Their density-of-states mass, with all bands and valleys, is 6.45 mₑ. At the edge's own wavevector, the next band of its spin lies 0.18 eV higher. Among the states within 0.1 eV of the edge, that vertical distance is no smaller.", "The gap of these bands, 0.39 eV, is well under HSE06's, 1.02, but HSE06 can overstate the gaps of such compounds, so either may be the nearer.", "The real crystal may be a metal, without these band edges.", "The remaining notes are on the crystal's structure and ground state.", "Without a U, the gap in r²SCAN of a compound with moments on an open d shell can be several times too narrow."]}, "run_times": {"this_property": ["r²SCAN single point with band energies, 5 runs (18 atoms, 196 k-points, spin-polarised): from 16 s (bands at 1 k-point) to 98 s (bands at 320 k-points) on 16 vCPUs (AMD EPYC), summing to 4.4 min.", "BoltzTraP2, band interpolation and Boltzmann transport (18 atoms, 16 bands, 182 irreducible k-points): 6 s on 4 vCPUs (Intel Xeon).", "Together these used 71 vCPU-minutes."]}}